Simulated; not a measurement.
{"formula": "BaMg2In2", "space_group": "I4/mmm", "property": "Bader charges", "method": {"name": "r²SCAN, with Bader's analysis of the density", "program": "our DFT code", "known_error": "In our tests on over 100 crystals, our DFT code's and VASP's mean charges of an element differed by 0.01 e in the median, and by about 0.3 e at most, in perchlorates, where our DFT code's match a calculation with all the electrons."}, "notes": ["A Bader charge is not an oxidation state: in a salt it's usually smaller, and in an alloy it also counts how the atoms share the space.", "Our own script averages the atoms' charges, and gives any maximum of the density on a bond between two like atoms of a non-metal or metalloid to those atoms.", "Electrons between the atoms, as in an electride, count as an atom's unless the density has a maximum there."], "values": {"mean_charges_e": {"Ba": 1.22, "Mg": 1.28, "In": -1.89}, "mean_basin_volumes_Å3": {"Ba": 30.7, "Mg": 10.7, "In": 48.7}}, "structure": {"cell": {"a": 4.907, "c": 12.418}, "sites": [["Ba", "2a", 0, 0, 0], ["Mg", "4d", 0, 0.5, 0.25], ["In", "4e", 0, 0, 0.384]], "relaxed_in": "r²SCAN", "starting_structure": "a calculated one from the Materials Project"}, "ground_state": {"method": "r²SCAN", "program": "our DFT code", "energy_above_hull_meV_per_atom": 0, "magnetic_order": "none"}, "run_times": {"this_property": ["Our DFT code, r²SCAN single point with Bader charges (5 atoms, 576 k-points): 11 s on 4 vCPUs (AMD EPYC)."]}}